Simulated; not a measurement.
{"formula": "C15H14AuCl2NS2", "space_group": "C2/c", "property": "Mössbauer parameters", "of": {"nucleus": "197Au"}, "method": {"name": "r²SCAN+rVV10", "program": "dft", "known_error": "Those of linear gold(I) were 11 to 38% too small, and those of square-planar gold(III) up to 1.9 mm/s off, most of all where the measured one is near zero."}, "notes": ["Spin–orbit coupling is left out, which can move the gradients at and beside Au. In our tests it moved some heavy elements' by next to nothing, and Bi's in Bi₂Se₃ by over half.", "The remaining notes are on the crystal's structure and ground state.", "In a crystal of molecules, the gap in r²SCAN+rVV10 was typically 35 to 45% narrower than by G₀W₀ in our tests."], "values": {"sites": {"Au": {"isomer_shift_mm_per_s": null, "quadrupole_splitting_mm_per_s": 0.97, "Vzz_1e21_V_per_m2": 8.98, "asymmetry": 0.3, "Vzz_axis": "at 87° to its shortest bond (to S)"}}}, "structure": {"cell": {"a": 17.578, "b": 12.065, "c": 7.8, "beta": 108.9}, "sites": [["N", "4e", 0, 0.2244, 0.25], ["H", "8f", 0.0178, 0.099, 0.4386], ["H", "8f", 0.0788, 0.2162, 0.5145], ["H", "8f", 0.0791, 0.0611, 0.8751], ["H", "8f", 0.1795, 0.2559, 0.3181], ["H", "8f", 0.1928, 0.1538, 0.8165], ["H", "8f", 0.2006, 0.4575, 0.2473], ["H", "8f", 0.2088, 0.3383, 0.7515], ["Au", "4e", 0, 0.5673, 0.25], ["C", "4e", 0, 0.3328, 0.25], ["C", "8f", 0.0551, 0.1601, 0.3994], ["C", "8f", 0.1214, 0.1037, 0.3499], ["C", "8f", 0.1251, 0.0115, 0.8462], ["C", "8f", 0.1818, 0.1661, 0.3155], ["C", "8f", 0.1895, 0.064, 0.8132], ["C", "8f", 0.245, 0.1135, 0.2785], ["C", "8f", 0.2494, 0.0017, 0.7793], ["S", "8f", 0.0726, 0.4151, 0.3967], ["Cl", "8f", 0.0884, 0.2993, 0.9208]], "relaxed_in": "r²SCAN+rVV10", "starting_structure": "a measured one from the Crystallography Open Database"}, "ground_state": {"method": "r²SCAN+rVV10", "program": "dft", "energy_above_hull_meV_per_atom": 177, "magnetic_order": "none"}, "notes_on_the_results": {"notes": ["The parameters are for atoms at rest. Velocities are for the γ ray of 77.3 keV. The splitting has the sign of eQVzz, for the ground level's tabulated quadrupole moment Q of +547 mb (Stone, IAEA, INDC(NDS)-0833, 2021).", "At Au the isomer shift comes out as +1.21 mm/s.", "By Löwdin's projections in the DFT code, Au's d orbitals hold 9.31 electrons, and dxy + dx²−y² − (dxz + dyz)/2 − dz² is −0.52, with z along the axis of Vzz. These counts move charge from anions to cations, so they compare only between sites with like neighbours, and to about 0.03 electron. A positive imbalance makes Vzz more positive, but uneven p orbitals, which aren't counted, often outweigh it.", "The isomer shift is against a source in Pt, from the density at the nucleus by a straight line that is fitted to the measured shifts of 12 sites. It misses those by nearly a fifth of their range, so the shift isn't given as a value."]}, "run_times": {"this_property": ["r²SCAN+rVV10 single point with electric field gradients (70 atoms, 60 k-points): 42 s on 4 vCPUs (Intel Xeon).", "r²SCAN+rVV10 single point (70 atoms, 60 k-points): 49 s on 16 vCPUs (Intel Xeon).", "Together these used 16 vCPU-minutes."]}}